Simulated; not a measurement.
{"formula": "LaIr2P", "space_group": "Cmcm", "property": "Mössbauer parameters", "of": {"nucleus": "193Ir"}, "method": {"name": "r²SCAN", "program": "dft", "known_error": "These runs use's own PAW data, which differ from the ground state's."}, "notes": ["Spin–orbit coupling is left out, which can move the gradients at and beside Ir. In our tests it moved some heavy elements' by next to nothing, and Bi's in Bi₂Se₃ by over half.", "Where the asymmetry is near 1, the signs and Vzz's axis say little."], "structure": {"cell": {"a": 4.084, "b": 17.987, "c": 4.011}, "sites": [["La", "4c", 0, 0.1006, 0.25], ["Ir", "4c", 0, 0.4526, 0.25], ["Ir", "4c", 0, 0.7508, 0.25], ["P", "4c", 0, 0.3239, 0.25]], "relaxed_in": "r²SCAN", "starting_structure": "a guess, made by putting other elements into another crystal's structure, and relaxing or resizing it with learned potentials"}, "values": {"sites": {"Ir1": {"isomer_shift_mm_per_s": 1.71, "quadrupole_splitting_mm_per_s": 5.42, "Vzz_1e21_V_per_m2": 30.9, "asymmetry": 0.95, "Vzz_axis": "along a"}, "Ir2": {"isomer_shift_mm_per_s": -0.75, "quadrupole_splitting_mm_per_s": -1.28, "Vzz_1e21_V_per_m2": -8.29, "asymmetry": 0.05, "Vzz_axis": "along b"}}, "mean_isomer_shift_mm_per_s": 0.48}, "ground_state": {"method": "r²SCAN", "program": "dft", "energy_above_hull_meV_per_atom": 28, "magnetic_order": "none"}, "notes_on_the_results": {"notes": ["The parameters are for atoms at rest. Velocities are for the γ ray of 73 keV. The splitting has the sign of eQVzz, for the ground level's tabulated quadrupole moment Q of +751 mb (Stone, IAEA, INDC(NDS)-0833, 2021). A site's number counts its element's sites in the structure's order.", "By Löwdin's projections in the DFT code, Ir1's d orbitals hold 8.09 electrons, and dxy + dx²−y² − (dxz + dyz)/2 − dz² is −0.23, with z along the axis of Vzz; Ir2's d orbitals hold 8.05 electrons, and dxy + dx²−y² − (dxz + dyz)/2 − dz² is −0.18, with z along the axis of Vzz. These counts move charge from anions to cations, so they compare only between sites with like neighbours, and to about 0.03 electron. A positive imbalance makes Vzz more positive, but uneven p orbitals, which aren't counted, often outweigh it.", "The isomer shift is against Ir metal, from the density at the nucleus by a straight line that is fitted to the measured shifts of 7 sites. So few sites make the known error itself unsure, and five of them are complex ions, which we calculated in salts of our own choice.", "The remaining notes are on the crystal's structure and ground state.", "The crystal lies 28 meV per atom above another structure of this formula, one from our own calculations in space group P6_222."]}, "run_times": {"this_property": ["r²SCAN single point with electric field gradients (8 atoms, 2,700 k-points): 58 s on 4 vCPUs (Intel Xeon).", "r²SCAN single point with electric field gradients on a coarser k-mesh as a check (8 atoms, 1,404 k-points): 94 s on 4 vCPUs (Intel Xeon).", "r²SCAN single point (8 atoms, 576 k-points): 37 s on 4 vCPUs (AMD EPYC).", "Together these used 13 vCPU-minutes."]}}